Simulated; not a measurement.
{"material": "amorphous Si₀.₈Sr₀.₂O₁.₈ on SiGe", "family": "amorphous insulators on silicon, germanium and other cubic channels", "design": {"channel": "SiGe", "host": "Si", "guest": "Sr", "share": 0.2, "nitrogen": 0}, "what": "one cell of amorphous Si₀.₈Sr₀.₂O₁.₈", "formula": "Sr8O72Si32", "method": "Quenched from the melt with the learned potential PET-MAD, which also gave the vibrations, and relaxed with its cell in r²SCAN (our DFT code). The gap with vibrations is from one snapshot, so its difference from the gap at rest is noisy. A gap is at Γ. It passes over one filled level for every 20 anions, and up to as many empty ones that are spread over fewer than ten atoms. The optical permittivity is from r²SCAN in VASP.", "check_against_measurements": {"summary": "This method failed its check, against internal photoemission from one group on 12 channels and photoemission from seven groups on silicon. Between channels, a change in the insulator's conduction edge over the channel's valence edge was 0.68 eV off (root mean square), where 0.5 was allowed and predicting no change gives 0.70. A change of insulator was 0.69 eV off for electrons, against 0.64, and 0.87 for holes, against 0.92. Without silica, both were about twice as far off as predicting no change. Against internal photoemission, the conduction edges of insulators other than silica lay 0.5 eV too low on silicon, on average, and 0.5 eV too high on germanium. Barriers for holes were 0.7 eV too high on average, and Al₂O₃'s and HfO₂'s on silicon 0.9 to 2.3 eV too high. Nine of the alloy channels weren't compared, SiGe among them. The channel's gap, which the barrier for electrons subtracts, is unchecked, as are the density, the permittivity and the bonds.", "properties": {}}, "caveats": ["By our own rule, a cell is partly crystallised if its cations' strongest Bragg peak is over half a perfect crystal's. Glassy ones have 0.15 to 0.4 of it, and some lie between.", "The hybrid's gaps of these glasses can miss those of real films by about 2 eV either way. Silica's is 9.9 eV against a measured 8.9 (Afanas'ev and Stesmans, 2000)."], "quench_ps": 13.8, "partly_crystallised": false, "density_g_cm3": 2.366, "optical_permittivity_zz": 2.1, "gap_ev": {"r2scan": 4.847, "hse06": 5.784, "dielectric_dependent_pbe0": 8.698, "dielectric_dependent_pbe0_with_vibrations": 8.561}, "cations": {"Si": {"anions_around": 4.031, "median_bond_angstrom": 1.627}, "Sr": {"anions_around": 5.875, "median_bond_angstrom": 2.56}}, "largest_force_left_ev_angstrom": 0.059, "structure_from_learned_potential": {"lattice_angstrom": [[12.322, 0.0, 0.0], [0.0, 12.322, 0.0], [0.0, 0.0, 12.322]], "sites_fractional": [["O", 0.2804, 0.3458, 0.7033], ["O", 0.4835, 0.1076, 0.4111], ["O", 0.7175, 0.1133, 0.172], ["Si", 0.0285, 0.1883, 0.5245], ["O", 0.2701, 0.4492, 0.0848], ["Sr", 0.2208, 0.636, 0.1723], ["Si", 0.245, 0.439, 0.954], ["O", 0.6354, 0.6989, 0.6479], ["Sr", 0.4804, 0.2968, 0.3933], ["O", 0.4524, 0.4185, 0.7963], ["O", 0.4447, 0.6561, 0.9523], ["O", 0.8113, 0.4409, 0.2071], ["O", 0.7278, 0.441, 0.0098], ["O", 0.309, 0.7903, 0.8244], ["O", 0.0406, 0.1652, 0.3979], ["Si", 0.711, 0.5222, 0.2397], ["Si", 0.2074, 0.09, 0.9874], ["Sr", 0.1138, 0.7956, 0.8932], ["O", 0.3798, 0.9879, 0.7583], ["Si", 0.2854, 0.8433, 0.487], ["O", 0.6065, 0.2882, 0.0825], ["Si", 0.76, 0.0447, 0.6697], ["Si", 0.3055, 0.1869, 0.1863], ["Si", 0.7346, 0.7132, 0.0791], ["O", 0.739, 0.6411, 0.1882], ["O", 0.1219, 0.2754, 0.5681], ["O", 0.9455, 0.4403, 0.0415], ["O", 0.4739, 0.8076, 0.6951], ["Si", 0.0686, 0.9987, 0.0841], ["O", 0.8244, 0.2689, 0.0855], ["O", 0.7259, 0.3393, 0.4888], ["O", 0.2133, 0.5746, 0.5396], ["Si", 0.8782, 0.8736, 0.9813], ["O", 0.0503, 0.0735, 0.5879], ["O", 0.8844, 0.0449, 0.7122], ["O", 0.3017, 0.4637, 0.2909], ["Sr", 0.1575, 0.4245, 0.4179], ["O", 0.6012, 0.4772, 0.1788], ["Si", 0.8535, 0.6597, 0.8696], ["O", 0.9001, 0.7839, 0.8853], ["O", 0.808, 0.6436, 0.7494], ["Si", 0.3608, 0.8629, 0.7254], ["O", 0.2716, 0.1418, 0.6476], ["O", 0.3163, 0.3165, 0.5015], ["O", 0.7469, 0.5336, 0.5745], ["Si", 0.0231, 0.5286, 0.9817], ["Si", 0.8358, 0.8656, 0.5273], ["Si", 0.6767, 0.4623, 0.4879], ["Si", 0.2034, 0.6688, 0.45], ["O", 0.4412, 0.8584, 0.9738], ["O", 0.6184, 0.9586, 0.9668], ["O", 0.2336, 0.1006, 0.8609], ["Si", 0.3606, 0.7571, 0.9488], ["O", 0.4109, 0.1994, 0.7927], ["Si", 0.7889, 0.2238, 0.5064], ["Si", 0.5564, 0.7216, 0.7479], ["O", 0.7865, 0.1585, 0.3954], ["O", 0.2977, 0.1488, 0.0617], ["O", 0.4869, 0.9365, 0.2872], ["O", 0.1186, 0.452, 0.9303], ["O", 0.3228, 0.0919, 0.2705], ["O", 0.2584, 0.7463, 0.0231], ["O", 0.1918, 0.9654, 0.0366], ["O", 0.8415, 0.9008, 0.4035], ["Si", 0.4495, 0.537, 0.8821], ["Si", 0.9959, 0.9832, 0.6728], ["O", 0.0706, 0.9341, 0.7628], ["O", 0.6107, 0.7779, 0.8533], ["O", 0.3312, 0.7247, 0.4439], ["O", 0.3164, 0.9522, 0.4243], ["O", 0.9557, 0.5783, 0.8781], ["Sr", 0.9116, 0.1702, 0.2462], ["O", 0.9981, 0.9075, 0.0192], ["Si", 0.7556, 0.6522, 0.6287], ["O", 0.0679, 0.624, 0.0535], ["Sr", 0.0407, 0.9547, 0.3969], ["O", 0.8224, 0.9791, 0.9326], ["O", 0.7014, 0.1531, 0.9542], ["Sr", 0.3942, 0.5124, 0.6078], ["O", 0.7293, 0.1545, 0.6038], ["O", 0.3966, 0.2891, 0.1933], ["O", 0.6988, 0.5196, 0.3685], ["O", 0.7693, 0.6455, 0.97], ["Si", 0.323, 0.1044, 0.7637], ["O", 0.8179, 0.8162, 0.0827], ["O", 0.293, 0.3237, 0.915], ["Si", 0.6056, 0.4184, 0.0583], ["O", 0.5169, 0.469, 0.9787], ["Si", 0.7063, 0.1989, 0.0776], ["O", 0.6158, 0.7656, 0.0653], ["O", 0.9131, 0.2481, 0.5501], ["O", 0.5489, 0.4527, 0.5064], ["O", 0.9541, 0.8911, 0.5836], ["O", 0.2897, 0.8592, 0.617], ["Si", 0.2508, 0.2644, 0.6011], ["Si", 0.5697, 0.8381, 0.9656], ["Si", 0.7054, 0.033, 0.9049], ["Si", 0.3654, 0.3222, 0.8044], ["O", 0.1422, 0.6219, 0.3468], ["Si", 0.4109, 0.0188, 0.3479], ["O", 0.3123, 0.5294, 0.888], ["O", 0.8166, 0.7361, 0.5499], ["O", 0.0809, 0.1206, 0.0244], ["O", 0.4974, 0.6045, 0.7708], ["O", 0.6834, 0.0355, 0.7761], ["Sr", 0.6652, 0.006, 0.333], ["Si", 0.2958, 0.38, 0.1956], ["O", 0.0314, 0.0078, 0.2057], ["O", 0.2066, 0.2781, 0.2112], ["Si", 0.8303, 0.4006, 0.082], ["O", 0.743, 0.938, 0.5922], ["O", 0.158, 0.8004, 0.4674]]}, "structure_after_r2scan": {"lattice_angstrom": [[12.725, -0.068, -0.196], [-0.068, 12.381, 0.56], [-0.196, 0.56, 12.287]], "sites_fractional": [["O", 0.2655, 0.3336, 0.7028], ["O", 0.472, 0.1327, 0.4012], ["O", 0.7117, 0.1056, 0.1809], ["Si", 0.041, 0.1795, 0.5145], ["O", 0.2394, 0.4379, 0.0794], ["Sr", 0.2124, 0.6137, 0.1712], ["Si", 0.223, 0.4393, 0.9464], ["O", 0.6188, 0.704, 0.6466], ["Sr", 0.467, 0.3203, 0.3764], ["O", 0.4262, 0.416, 0.8056], ["O", 0.4371, 0.6459, 0.9531], ["O", 0.8115, 0.4243, 0.1995], ["O", 0.7151, 0.4398, 0.0063], ["O", 0.3064, 0.7944, 0.8357], ["O", 0.0383, 0.1455, 0.3929], ["Si", 0.7184, 0.5048, 0.2324], ["Si", 0.2072, 0.073, 0.9822], ["Sr", 0.1152, 0.7861, 0.9084], ["O", 0.3945, 0.9876, 0.7697], ["Si", 0.292, 0.86, 0.5042], ["O", 0.6026, 0.2788, 0.0842], ["Si", 0.7777, 0.0558, 0.6757], ["Si", 0.3073, 0.1716, 0.1668], ["Si", 0.7421, 0.7041, 0.0677], ["O", 0.7502, 0.6228, 0.1759], ["O", 0.142, 0.2609, 0.5424], ["O", 0.9276, 0.4417, 0.0222], ["O", 0.4585, 0.8049, 0.697], ["Si", 0.0659, 0.9915, 0.0807], ["O", 0.8141, 0.2627, 0.0788], ["O", 0.7667, 0.3678, 0.5183], ["O", 0.2452, 0.5791, 0.5525], ["Si", 0.8789, 0.8776, 0.9782], ["O", 0.0579, 0.0696, 0.5959], ["O", 0.8969, 0.035, 0.7209], ["O", 0.2745, 0.4278, 0.2852], ["Sr", 0.169, 0.4473, 0.44], ["O", 0.6063, 0.4607, 0.18], ["Si", 0.8495, 0.6797, 0.857], ["O", 0.8865, 0.8047, 0.874], ["O", 0.8011, 0.6678, 0.7369], ["Si", 0.3594, 0.8686, 0.7356], ["O", 0.2905, 0.1381, 0.647], ["O", 0.3322, 0.3315, 0.5115], ["O", 0.7347, 0.5634, 0.5632], ["Si", 0.0111, 0.5318, 0.971], ["Si", 0.8334, 0.8933, 0.5242], ["Si", 0.6895, 0.4694, 0.4884], ["Si", 0.2364, 0.682, 0.4632], ["O", 0.449, 0.8451, 0.9775], ["O", 0.6223, 0.9474, 0.9549], ["O", 0.2333, 0.0735, 0.8552], ["Si", 0.363, 0.75, 0.9572], ["O", 0.3957, 0.1993, 0.8156], ["Si", 0.8104, 0.2467, 0.5099], ["Si", 0.5446, 0.719, 0.7472], ["O", 0.781, 0.1971, 0.398], ["O", 0.3001, 0.135, 0.0445], ["O", 0.497, 0.9419, 0.3321], ["O", 0.1018, 0.4634, 0.9156], ["O", 0.3351, 0.0731, 0.2516], ["O", 0.2676, 0.7367, 0.0348], ["O", 0.1871, 0.9526, 0.0501], ["O", 0.8467, 0.9446, 0.4017], ["Si", 0.4343, 0.5315, 0.8867], ["Si", 0.9999, 0.9752, 0.677], ["O", 0.0734, 0.9149, 0.7652], ["O", 0.6017, 0.7732, 0.8479], ["O", 0.3517, 0.7494, 0.475], ["O", 0.3177, 0.9717, 0.436], ["O", 0.9534, 0.6048, 0.8682], ["Sr", 0.8937, 0.1426, 0.2555], ["O", 0.9983, 0.902, 0.0161], ["Si", 0.7382, 0.6754, 0.6192], ["O", 0.0608, 0.6128, 0.0509], ["Sr", 0.0493, 0.9479, 0.3968], ["O", 0.8229, 0.9916, 0.9497], ["O", 0.6876, 0.1478, 0.9588], ["Sr", 0.421, 0.5011, 0.6093], ["O", 0.7603, 0.174, 0.6139], ["O", 0.381, 0.2848, 0.1766], ["O", 0.7112, 0.5106, 0.3601], ["O", 0.7724, 0.6475, 0.9578], ["Si", 0.3292, 0.0978, 0.7716], ["O", 0.8238, 0.8047, 0.0764], ["O", 0.2623, 0.3234, 0.9132], ["Si", 0.6002, 0.4099, 0.0592], ["O", 0.5052, 0.459, 0.9837], ["Si", 0.6991, 0.1921, 0.0792], ["O", 0.6246, 0.7505, 0.058], ["O", 0.9387, 0.2515, 0.536], ["O", 0.5664, 0.4436, 0.5001], ["O", 0.9494, 0.894, 0.5865], ["O", 0.2817, 0.8812, 0.6309], ["Si", 0.2616, 0.2605, 0.5975], ["Si", 0.5719, 0.8284, 0.9593], ["Si", 0.7069, 0.0349, 0.9086], ["Si", 0.3418, 0.318, 0.8129], ["O", 0.1886, 0.6379, 0.3544], ["Si", 0.4137, 0.0278, 0.3568], ["O", 0.3007, 0.5296, 0.8905], ["O", 0.7887, 0.769, 0.5367], ["O", 0.0859, 0.1093, 0.0061], ["O", 0.4915, 0.5985, 0.7757], ["O", 0.6996, 0.0447, 0.7771], ["Sr", 0.655, 0.0368, 0.3636], ["Si", 0.2704, 0.3553, 0.1861], ["O", 0.0265, 0.9998, 0.1996], ["O", 0.2002, 0.2425, 0.1898], ["Si", 0.8208, 0.3944, 0.0726], ["O", 0.7504, 0.9654, 0.5886], ["O", 0.1748, 0.8028, 0.476]]}, "run_times": ["r²SCAN and HSE06 on the channel's crystal in our DFT code (8 atoms): 40 s on 16 vCPUs (AMD EPYC).", "melt, quench and vibrations of the glass with PET-MAD, 6 runs (112 atoms): 2,653 to 2,902 s each on 4 vCPUs (AMD EPYC).", "r²SCAN relaxation of the glass in our DFT code, 6 runs (112 atoms): 242 to 534 s each on 16 vCPUs (AMD EPYC, Intel Xeon).", "levels of the glass in our DFT code, once with HSE06 and twice with dielectric-dependent PBE0, 6 runs (112 atoms): 227 to 497 s each on 16 vCPUs (AMD EPYC, Intel Xeon).", "melt and quench of the insulator on the channel with PET-MAD, 10 runs (230 atoms): 450 to 1,558 s each on 16 vCPUs (AMD EPYC, Intel Xeon).", "r²SCAN relaxation of the stack in our DFT code, 10 runs (230 atoms): 196 to 459 s each on 16 vCPUs (AMD EPYC, Intel Xeon)."]}